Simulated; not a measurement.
{"series": "Ions by the loss of NH2 from MH(NH2)3, in the gas", "what_changes": "the central atom, M", "about": "These values are gathered from the members' own records, and the series may have further members that aren't given here. A pair of members is compared in the methods that have both. The methods disagree on it if two put it in opposite orders, each by more than any stated margin, and it's otherwise too close to tell if one is within that margin. Signs are counted likewise. A percentage is null where the mean size is within the margin. Agreement between methods doesn't show that they're right.", "quantities": [{"quantity": "the threshold at 0 K of dissociative attachment, with the electron on what is lost, in eV", "methods_and_checks": ["A threshold is the least energy that an electron has to bring for the parts at rest, with no barrier or resonance calculated, and a negative one means that the step gives out energy. Single points in PySCF, in a triple-zeta basis with diffuse functions (quadruple zeta for CCSD(T)), on ωB97X-D3(BJ) structures, with a shared spin–orbit shift and, unless the value is vertical, zero-point energy. A member may never have been made. Each ion has the lowest form that any start reached. Other isomers weren't searched for, and may lie lower. Thresholds of attachment aren't checked against measurements."], "members": [{"member": "e⁻ + SiH(NH2)3 → SiH(NH2)2 + NH2⁻", "ωB97M-V": 4.12, "PBE0-D3(BJ)": 3.99, "r²SCAN-D4": 3.89, "B2GP-PLYP-D3(BJ)": 4.03, "CCSD(T)": 4.03}, {"member": "e⁻ + GeH(NH2)3 → GeH(NH2)2 + NH2⁻", "ωB97M-V": 3.03, "PBE0-D3(BJ)": 3.02, "r²SCAN-D4": 2.89, "B2GP-PLYP-D3(BJ)": 3.06, "CCSD(T)": 3.07}, {"member": "e⁻ + SnH(NH2)3 → SnH(NH2)2 + NH2⁻", "ωB97M-V": 2.49, "PBE0-D3(BJ)": 2.46, "r²SCAN-D4": 2.31, "B2GP-PLYP-D3(BJ)": 2.47, "CCSD(T)": 2.5}], "agreement": {"margin": 0.05, "all methods": {"on_each_member's_sign": {"agree": 3, "disagree": 0}, "on_each_pair's_order": {"agree": 3, "disagree": 0}}, "PBE0-D3(BJ) against ωB97M-V": {"on_each_member's_sign": {"agree": 3, "disagree": 0}, "on_each_pair's_order": {"agree": 3, "disagree": 0}, "mean_difference": -0.0567, "mean_absolute_difference_as_percent_of_the_mean_size": 1.8, "mean_absolute_difference_in_changes_between_members_as_percent_of_their_mean_size": 7.4}, "r²SCAN-D4 against ωB97M-V": {"on_each_member's_sign": {"agree": 3, "disagree": 0}, "on_each_pair's_order": {"agree": 3, "disagree": 0}, "mean_difference": -0.183, "mean_absolute_difference_as_percent_of_the_mean_size": 5.7, "mean_absolute_difference_in_changes_between_members_as_percent_of_their_mean_size": 5.5}, "B2GP-PLYP-D3(BJ) against ωB97M-V": {"on_each_member's_sign": {"agree": 3, "disagree": 0}, "on_each_pair's_order": {"agree": 3, "disagree": 0}, "mean_difference": -0.0267, "mean_absolute_difference_as_percent_of_the_mean_size": 1.5, "mean_absolute_difference_in_changes_between_members_as_percent_of_their_mean_size": 7.4}, "CCSD(T) against ωB97M-V": {"on_each_member's_sign": {"agree": 3, "disagree": 0}, "on_each_pair's_order": {"agree": 3, "disagree": 0}, "mean_difference": -0.0133, "mean_absolute_difference_as_percent_of_the_mean_size": 1.5, "mean_absolute_difference_in_changes_between_members_as_percent_of_their_mean_size": 8.0}}}, {"quantity": "the threshold at 0 K of dissociative ionisation, in eV", "methods_and_checks": ["A threshold is the least energy that an electron has to bring for the parts at rest, with no barrier or resonance calculated, and a negative one means that the step gives out energy. Single points in PySCF, in a triple-zeta basis with diffuse functions (quadruple zeta for CCSD(T)), on ωB97X-D3(BJ) structures, with a shared spin–orbit shift and, unless the value is vertical, zero-point energy. A member may never have been made. Each ion has the lowest form that any start reached. Other isomers weren't searched for, and may lie lower. The check that follows covers only the members that are marked as within it. On 16 measured thresholds of dissociative ionisation (of halomethanes, three hydrides and three carbonyls), ωB97M-V is off by a mean of 0.25 eV (2.1%), which passes the limit of 3% that was set beforehand, as do its trends."], "members": [{"member": "e⁻ + SiH(NH2)3 → SiH(NH2)2⁺ + NH2 + 2 e⁻", "ωB97M-V": 10.52, "PBE0-D3(BJ)": 10.46, "r²SCAN-D4": 10.39, "B2GP-PLYP-D3(BJ)": 10.48, "CCSD(T)": 10.59}, {"member": "e⁻ + GeH(NH2)3 → GeH(NH2)2⁺ + NH2 + 2 e⁻", "ωB97M-V": 9.94, "PBE0-D3(BJ)": 9.87, "r²SCAN-D4": 9.81, "B2GP-PLYP-D3(BJ)": 9.92, "CCSD(T)": 10.02}, {"member": "e⁻ + SnH(NH2)3 → SnH(NH2)2⁺ + NH2 + 2 e⁻", "ωB97M-V": 9.77, "PBE0-D3(BJ)": 9.65, "r²SCAN-D4": 9.62, "B2GP-PLYP-D3(BJ)": 9.72, "CCSD(T)": 9.85}], "agreement": {"margin": 0.05, "all methods": {"on_each_member's_sign": {"agree": 3, "disagree": 0}, "on_each_pair's_order": {"agree": 3, "disagree": 0}}, "PBE0-D3(BJ) against ωB97M-V": {"on_each_member's_sign": {"agree": 3, "disagree": 0}, "on_each_pair's_order": {"agree": 3, "disagree": 0}, "mean_difference": -0.0833, "mean_absolute_difference_as_percent_of_the_mean_size": 0.8, "mean_absolute_difference_in_changes_between_members_as_percent_of_their_mean_size": 8.0}, "r²SCAN-D4 against ωB97M-V": {"on_each_member's_sign": {"agree": 3, "disagree": 0}, "on_each_pair's_order": {"agree": 3, "disagree": 0}, "mean_difference": -0.137, "mean_absolute_difference_as_percent_of_the_mean_size": 1.4, "mean_absolute_difference_in_changes_between_members_as_percent_of_their_mean_size": 2.7}, "B2GP-PLYP-D3(BJ) against ωB97M-V": {"on_each_member's_sign": {"agree": 3, "disagree": 0}, "on_each_pair's_order": {"agree": 3, "disagree": 0}, "mean_difference": -0.0367, "mean_absolute_difference_as_percent_of_the_mean_size": 0.4, "mean_absolute_difference_in_changes_between_members_as_percent_of_their_mean_size": 4.0}, "CCSD(T) against ωB97M-V": {"on_each_member's_sign": {"agree": 3, "disagree": 0}, "on_each_pair's_order": {"agree": 3, "disagree": 0}, "mean_difference": 0.0767, "mean_absolute_difference_as_percent_of_the_mean_size": 0.8, "mean_absolute_difference_in_changes_between_members_as_percent_of_their_mean_size": 1.3}}}, {"quantity": "the threshold at 0 K of dissociative attachment, with the electron on what remains, in eV", "methods_and_checks": ["A threshold is the least energy that an electron has to bring for the parts at rest, with no barrier or resonance calculated, and a negative one means that the step gives out energy. Single points in PySCF, in a triple-zeta basis with diffuse functions (quadruple zeta for CCSD(T)), on ωB97X-D3(BJ) structures, with a shared spin–orbit shift and, unless the value is vertical, zero-point energy. A member may never have been made. Each ion has the lowest form that any start reached. Other isomers weren't searched for, and may lie lower. Thresholds of attachment aren't checked against measurements."], "members": [{"member": "e⁻ + SiH(NH2)3 → SiH(NH2)2⁻ + NH2", "ωB97M-V": 3.92, "PBE0-D3(BJ)": 3.86, "r²SCAN-D4": 3.82, "B2GP-PLYP-D3(BJ)": 3.98, "CCSD(T)": 3.92}, {"member": "e⁻ + GeH(NH2)3 → GeH(NH2)2⁻ + NH2", "ωB97M-V": 2.25, "PBE0-D3(BJ)": 2.26, "r²SCAN-D4": 2.13, "B2GP-PLYP-D3(BJ)": 2.34, "CCSD(T)": 2.33}, {"member": "e⁻ + SnH(NH2)3 → SnH(NH2)2⁻ + NH2", "ωB97M-V": 1.29, "PBE0-D3(BJ)": 1.25, "r²SCAN-D4": 1.12, "B2GP-PLYP-D3(BJ)": 1.27, "CCSD(T)": 1.3}], "agreement": {"margin": 0.05, "all methods": {"on_each_member's_sign": {"agree": 3, "disagree": 0}, "on_each_pair's_order": {"agree": 3, "disagree": 0}}, "PBE0-D3(BJ) against ωB97M-V": {"on_each_member's_sign": {"agree": 3, "disagree": 0}, "on_each_pair's_order": {"agree": 3, "disagree": 0}, "mean_difference": -0.03, "mean_absolute_difference_as_percent_of_the_mean_size": 1.5, "mean_absolute_difference_in_changes_between_members_as_percent_of_their_mean_size": 2.7}, "r²SCAN-D4 against ωB97M-V": {"on_each_member's_sign": {"agree": 3, "disagree": 0}, "on_each_pair's_order": {"agree": 3, "disagree": 0}, "mean_difference": -0.13, "mean_absolute_difference_as_percent_of_the_mean_size": 5.2, "mean_absolute_difference_in_changes_between_members_as_percent_of_their_mean_size": 2.7}, "B2GP-PLYP-D3(BJ) against ωB97M-V": {"on_each_member's_sign": {"agree": 3, "disagree": 0}, "on_each_pair's_order": {"agree": 3, "disagree": 0}, "mean_difference": 0.0433, "mean_absolute_difference_as_percent_of_the_mean_size": 2.3, "mean_absolute_difference_in_changes_between_members_as_percent_of_their_mean_size": 4.2}, "CCSD(T) against ωB97M-V": {"on_each_member's_sign": {"agree": 3, "disagree": 0}, "on_each_pair's_order": {"agree": 3, "disagree": 0}, "mean_difference": 0.03, "mean_absolute_difference_as_percent_of_the_mean_size": 1.2, "mean_absolute_difference_in_changes_between_members_as_percent_of_their_mean_size": 3.0}}}]}